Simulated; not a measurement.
{"formula": "Sr2Te3O8", "space_group": "C2/c", "property": "relaxed structure and formation energy", "method": {"name": "r²SCAN", "program": "our DFT code", "known_error": "On oxides and halides in our tests, it missed measured formation enthalpies by 0.07 eV per atom and volumes by 1% on average. Its competing phases and elements may have used one too. Put on one zero, their energies agreed within 0.13 meV per atom in nine of ten, but about one magnetic run in fifty ended in another state."}, "notes": ["A learned potential took the relaxation's first steps, and DFT finished it. No distortion of lower symmetry was looked for, except any that an order of spins or orbitals brings, so the crystal may be unstable against one.", "The values with spin–orbit coupling rest on a further run, with no atom moved. All the others leave it out. In our tests on six compounds, our DFT code and VASP differed by 0.01 eV per atom on average in the coupling's effect on the formation energy.", "The hull is built from a list of measured and predicted phases of these elements, in the same method. Most of those were relaxed by a learned potential and then loosely by DFT, which in a few left the potential's cell as it was.", "A label such as Te1 counts that element's sites, in the structure's order.", "The formation energy is relative to fcc Sr (ferromagnetic in r²SCAN, unlike the real metal; the moments lower that metal by about 8 meV per Sr atom), trigonal Te and O₂ molecules.", "Our list of phases has no other structure of this formula, so none was compared.", "The gap in r²SCAN is typically 20 to 30% too narrow, by our tests."], "structure": {"cell": {"a": 14.113, "b": 6.149, "c": 13.058, "beta": 95.86}, "sites": [["Sr", "8f", 0.224, 0.1751, 0.3521], ["Te", "4e", 0, 0.8913, 0.25], ["Te", "8f", 0.1394, 0.1481, 0.0737], ["O", "8f", 0.0568, 0.076, 0.3501], ["O", "8f", 0.1241, 0.0874, 0.6687], ["O", "8f", 0.1951, 0.3312, 0.1753], ["O", "8f", 0.2454, 0.0065, 0.0302]], "relaxed_in": "r²SCAN", "before_relaxation": {"source": "a guess, made by putting other elements into another crystal's structure, and relaxing or resizing it with learned potentials", "space_group": "C2/c", "cell": {"a": 14.192, "b": 6.12, "c": 13.021, "beta": 97.1}, "sites": [["Sr", "8f", 0.2255, 0.1697, 0.3517], ["Te", "4e", 0, 0.8829, 0.25], ["Te", "8f", 0.1362, 0.1424, 0.0718], ["O", "8f", 0.0591, 0.0686, 0.3516], ["O", "8f", 0.1223, 0.0957, 0.6674], ["O", "8f", 0.1902, 0.3309, 0.1752], ["O", "8f", 0.244, 0.0033, 0.032]]}}, "values": {"formation_energy_eV_per_atom": -1.856, "energy_above_hull_meV_per_atom": 40, "cohesive_energy_eV_per_atom": 4.4, "band_gap_eV": 4.18, "gap_is_direct": true, "least_direct_gap_eV": 4.18, "density_g_per_cm3": 4.04, "volume_Å3_per_atom": 21.68, "magnetic_order": "none", "formation_energy_with_spin_orbit_eV_per_atom": -1.844, "band_gap_with_spin_orbit_eV": 4.16, "least_direct_gap_with_spin_orbit_eV": 4.16, "dimensions_of_bonding": 3, "is_polar": false, "nearest_neighbours_Å": {"Te–O": 1.85, "Sr–O": 2.43}, "neighbours": {"Sr": "6 O at 2.43 to 2.63 Å [1 more O at 3.10 Å]", "Te1": "4 O (2 at 1.85 and 2 at 2.14 Å, the nearest two 104° apart)", "Te2": "3 O (1 at 1.85, 1 at 1.87 and 1 at 1.93 Å) [TeO₃ trigonal pyramid]", "O1": "1 Te at 1.85 Å and 1 Sr at 2.43 Å", "O2": "2 Te at 1.93 and 2.14 Å (121° apart) and 1 Sr at 2.63 Å", "O3 and O4": "1 Te at 1.85 to 1.87 Å and 2 Sr at 2.45 to 2.57 Å"}, "shortest_distances_of_other_pairs_Å": {"Sr–Sr": 3.97}, "lowest_mixture_of_other_formulas": [{"formula": "Sr3Te4O11", "space_group": "P-1", "share_of_atoms": 0.692, "formation_energy_eV_per_atom": -1.963, "structure_is_from": "the Materials Project"}, {"formula": "SrTe2O5", "space_group": "P2_1/c", "share_of_atoms": 0.308, "formation_energy_eV_per_atom": -1.747, "structure_is_by_analogy": true}], "energy_above_that_mixture_meV_per_atom": 40}, "notes_on_the_results": {"notes": ["Through its 6 O, Sr shares edges with 1 Sr and 1 Te, and corners with 2 Sr (Sr–O–Sr 116°) and 5 Te. Through its 4 O, Te1 shares corners with 4 Sr and 2 Te (Te–O–Te 121°). Through its 3 O, Te2 shares an edge with 1 Sr, and corners with 3 Sr and 1 Te (Te–O–Te 121°).", "The relaxed crystal is itself among the listed phases, one built by analogy with a form of Mg₂Te₃O₈.", "No moments survive from a start with parallel spins.", "The band gap is direct, at the zone-boundary point k = (0.5, 0.5, −0.5). The valence bands are as high at a point near k = (0.5, 0.39, −0.5), to within 0.01 eV. Here k is in the reciprocal axes of the conventional cell."]}, "run_times": {"relaxation_and_ground_state": ["The learned potential PET-MAD, first guess at the structure, which DFT may not use (26 atoms): 16 s on 4 vCPUs (AMD EPYC).", "Our DFT code, r²SCAN single point, 2 runs (26 atoms): 11 s (24 k-points, spin-polarised) and 14 s (72 k-points) on 16 vCPUs (AMD EPYC).", "Our DFT code, r²SCAN single point (26 atoms, 15 k-points): 14 s on 4 vCPUs (AMD EPYC).", "Our DFT code, r²SCAN relaxation (26 atoms, 24 k-points, 9 steps): 19 s on 16 vCPUs (AMD EPYC).", "Our DFT code, r²SCAN single point with band energies, 2 runs (26 atoms, 24 k-points): 14 s (bands at 25 k-points) and 21 s (bands at 53 k-points) on 16 vCPUs (AMD EPYC).", "Our DFT code, r²SCAN+SOC single point with band energies (26 atoms, 15 k-points, bands at 12 k-points): 24 s on 16 vCPUs (AMD EPYC).", "Together these used 29 vCPU-minutes."]}}